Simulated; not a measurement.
{"fragment": "Rh(Me-amd)(CO)2", "formula": "RhC6H9N2O2", "covered_by": "B*, 37 in the cell, or 23.5 a nm²", "abbreviations": {"Me-amd": "N,N'-dimethylacetamidinate, C4H9N2"}, "face": "Rh(111)", "about": "Part of a network of reactions for the thermal atomic layer deposition of Rh on itself. The slab was cut from the crystal at rev-vdW-DF2's lattice (a = 3.811 Å), and is 6.6 Å thick, with its lowest 50% of atoms held. In rev-vdW-DF2's tests of this slab with Cl, CO and an adatom, a finer k-mesh than the energies' moved an energy of adsorption by up to 0.01 eV (0.6%), a wider cell (where the site was the same) by 0.04 eV (2.1%), and more held layers by 0.06 eV (3.0%), where the percentages are of those energies' mean size. The clean slab has no moment in rev-vdW-DF2, but r²SCAN+rVV10 has a magnetic state that is 3 meV an atom lower, which isn't used.", "method": "Plane-wave PAW DFT in our DFT code. rev-vdW-DF2 made the structures and vibrations, from starts that learned potentials proposed, and r²SCAN+rVV10, optB88-vdW and RPBE are single points on those structures. optB88-vdW is close kin to rev-vdW-DF2, so their agreement shows little. RPBE has no dispersion, so it binds large fragments too weakly, to the slab and to each other. A star marks what is adsorbed. Energies are electronic, with no zero-point energy unless they say so. PET-MAD ran with D3 dispersion. The slab is Rh100, with its lowest 50 atoms held, in a cell of 1.57 nm² by 25 Å, with a dipole correction. Its k-mesh is 2×2 shifted for structures and 3×3 for energies, which are extrapolated from a Gaussian smearing of 0.2 eV. Each energy had a search for lower electronic states. rev-vdW-DF2's also tested for a magnet, and the other methods have spin only where it found one. In a bond or a structure the slab's atoms are marked (s) and the layer's (l), and z is from the slab's highest atom under the layer alone. Atoms count as bonded within 1.22 times the sum of their covalent radii plus 0.1 Å, and hollows of different stacking aren't told apart. Wavenumbers are with the slab held still, so by the reduced mass the stretch of a bond to one of its atoms is too low, by up to about half where that atom is much the lighter. The layer is held still too, so the stretch of a heavy atom's bond to one of its light atoms can be several times too low. The layer serves as the surface. Its atoms stay near their places in the lowest arrangement found in which all touch the slab, and none of the slab's moves by over about 1.8 Å. Each energy is taken against that layer alone. Whatever the equation names is added to the whole layer. Whether such a layer would form, or last at a process's temperature, isn't tested here.", "the_layer_alone_in_rev-vdW-DF2": {"copies_by_their_bonds": {"B to 3 Rh": 19, "B to 2 Rh": 11, "B to 1 Rh": 7}, "contacts_of_bonding_length_between_copies": {"B–B": 61}}, "known_errors": ["Against 9 binding energies of H, O and small molecules on Ru, Rh and Ir, derived from measurements, the mean absolute error was 0.33 eV (29% of the mean size) in rev-vdW-DF2, 0.49 (43%) in r²SCAN+rVV10, 0.33 (29%) in optB88-vdW and 0.29 (25%) in RPBE. In rev-vdW-DF2, all of them were too strong. RPBE's error is mostly that of NH₃ and two alkanes, which it binds too weakly or not at all. In rev-vdW-DF2, 7 differences between them of over 0.2 eV (0.61 on average) were 25% off, and 100% had the right sign. So rev-vdW-DF2 missed our pass mark (0.2 eV and 25%, with differences under 50% off and 85% right in sign). Trends between faces are barely tested. No measured case had a halogen, a precursor or a large ligand, or was on Mo or a compound.", "In all 26 whole reactions that were checked against tabulated enthalpies (of metal halides, carbonyls and RuO₄), all four methods put the way from the gaseous precursor to the film too far uphill, by a mean 1.6 to 1.9 eV a molecule (47% to 57% of the mean size). Their spread doesn't show this error, and how it's shared among the steps is unknown.", "That check is of clean faces. Among spectators only two values were checked, water's binding among O on Ru and CO's barrier to burning among O on Rh (with 0.44 of a layer, against the measured 0.5), and the mean absolute error was 0.18 eV (20% of the mean size) in rev-vdW-DF2, 0.33 (37%) in r²SCAN+rVV10, 0.18 (21%) in optB88-vdW and 0.27 (30%) in RPBE. These are too few for a pass.", "A lower arrangement may exist. A fragment that is no step's reactant has seldom had such a start.", "Of 161 random states and tops on covered faces, a search twice as long from another seed found one lower by over 0.1 eV for 29 (18%), by 1.12 eV at most, and only a higher one for 25. It found one for 1 of the 2 that had none.", "In 14 random cases with no spin in the narrower cells, VASP's r²SCAN+rVV10 gave the saddles' heights over their two ends within 0.008 eV of this program's on average (1.0% of their mean size), and 0.04 eV at worst."], "search": "The learned potential PET-MAD relaxed 112 starts, and then 96 changes to the lowest. The starts brought the free molecule down onto the layer, and as that could bond its centre to the surface, 72 more were docked. Another learned potential relaxed the lowest again, with more starts. DFT relaxed 5 of the proposed structures. The given state is from one that was taken from the path of a step.", "reaction": "Rh(Me-amd)(CO)2(g) → Rh(Me-amd)(CO)2*", "its_energy_eV": {"covered": {"rev-vdW-DF2": -2.87, "r²SCAN+rVV10": -3.06, "optB88-vdW": -2.7, "RPBE": 0.08, "range": "3.14 eV, 144% of their mean size (0.36 eV without RPBE)", "signs": "differ, but only by RPBE's"}, "clean": {"rev-vdW-DF2": -3.56, "r²SCAN+rVV10": -4.22, "optB88-vdW": -3.51, "RPBE": -0.97}}, "rise_from_the_clean_face_eV": {"rev-vdW-DF2": 0.69, "r²SCAN+rVV10": 1.17, "optB88-vdW": 0.81, "RPBE": 1.05, "range": "0.48 eV, 52% of their mean size (0.48 eV without RPBE)", "signs": "agree"}, "in_rev-vdW-DF2": {"bonded": "Rh to 2 B; N to 1 B; C to 1 B; C to 2 B; O to 1 B", "bonded_on_the_clean_face": "Rh to 3 Rh; N to 1 Rh; C to 3 Rh; C to 1 Rh", "bonds_to_the_slab_Å": {"Rh1–B(l)": [2.12, 2.25], "N6–B(l)": [1.48], "C7–B(l)": [1.67], "C17–B(l)": [1.51, 1.68], "O18–B(l)": [1.42]}, "own_bonds_Å": {"Rh1–N6": 2.35, "C2–N6": 1.48, "N6–C7": 1.52, "C7–C8": 1.53, "Rh1–N12": 1.98, "C7–N12": 1.44, "N12–C13": 1.44, "Rh1–C17": 2.08, "C17–O18": 1.36, "Rh1–C19": 1.83, "C19–O20": 1.15}, "bader_charge_e": -2.69, "bader_charges_e": {"Rh1": 0.59, "C2": 0.29, "N6": -1.34, "C7": 0.14, "C8": 0.01, "N12": -0.96, "C13": 0.35, "C17": -0.62, "O18": -1.31, "C19": 1.03, "O20": -1.09}, "work_function_eV": {"the_layer_alone": 5.3, "with_it": 4.69}, "structure_Å": "Rh1 0.00 0.00 3.00; C2 -1.29 2.75 3.81; H3 -2.31 2.38 3.70; H4 -0.88 2.34 4.75; H5 -1.30 3.85 3.86; N6 -0.47 2.28 2.67; C7 1.02 2.51 2.85; C8 1.33 3.73 3.72; H9 2.41 3.90 3.76; H10 0.96 3.60 4.75; H11 0.87 4.64 3.29; N12 1.46 1.27 3.42; C13 2.71 1.20 4.12; H14 3.03 0.15 4.23; H15 2.63 1.65 5.13; H16 3.50 1.75 3.58; C17 -1.96 -0.60 2.64; O18 -2.74 0.53 2.67; C19 0.32 -1.38 4.15; O20 0.52 -2.25 4.88; B(l) 0.93 -1.15 1.47; B(l) -1.01 -1.23 1.41; B(l) -0.86 2.49 1.26; B(l) 1.53 2.68 1.27; B(l) -2.53 -1.89 2.10; B(l) -3.50 0.94 1.55"}, "doubts": ["Some of these results are doubtful; see the notes after them."], "notes_on_the_results": {"doubts": ["Rh(Me-amd)(CO)2* moves an atom of the slab or the layer by 1.55 Å, so it doesn't simply lie on the face as that was cut.", "In rev-vdW-DF2 1 of 5 starts of Rh(Me-amd)(CO)2* didn't stay as they were. The lowest of those became Rh(Me-amd)* + COCO*, 1.16 eV below the given state, which may be short-lived.", "Rh(Me-amd)(CO)2* on the clean face has a ligand that touches its Rh only by another atom than the usual C, which is 2.60 Å away."]}, "run_times": ["a search for a fragment's layers with the learned potential PET-MAD (137 atoms): 9,647 s on 16 vCPUs (Intel Xeon).", "anneals by molecular dynamics, and relaxations with a learned potential, and not DFT (137 atoms): 132 s on one shared H100.", "relaxations with a learned potential, and not DFT, 2 runs (137 to 157 atoms): 2 to 32 s each on one shared H100.", "rev-vdW-DF2 relaxation of a slab in our DFT code, 10 runs (137 to 157 atoms): 223 to 4,575 s each on 16 vCPUs (AMD EPYC, Intel Xeon).", "rev-vdW-DF2 single point on a slab in our DFT code, with a search for lower electronic states, 4 runs (137 to 157 atoms): 209 to 3,332 s each on 16 vCPUs (AMD EPYC, Intel Xeon).", "a search for a fragment's poses with the learned potential PET-MAD (157 atoms): 2,980 s on 16 vCPUs (Intel Xeon).", "r²SCAN+rVV10 single point on a slab in our DFT code, with a search for lower electronic states, 2 runs (137 to 157 atoms): 540 to 901 s each on 16 vCPUs (AMD EPYC, Intel Xeon).", "optB88-vdW single point on a slab in our DFT code, with a search for lower electronic states, 2 runs (137 to 157 atoms): 166 to 296 s each on 16 vCPUs (AMD EPYC, Intel Xeon).", "RPBE single point on a slab in our DFT code, with a search for lower electronic states, 2 runs (137 to 157 atoms): 149 to 196 s each on 16 vCPUs (Intel Xeon).", "a run of our DFT code that needed more memory (157 atoms): 1,141 s on 16 vCPUs (AMD EPYC).", "rev-vdW-DF2 single point on a slab in our DFT code, with a search for lower electronic states (157 atoms): 1,283 s on 32 vCPUs (Intel Xeon).", "rev-vdW-DF2 force constants of an adsorbate by finite differences in our DFT code, 4 runs (157 atoms): 1,349 to 2,558 s each on 16 vCPUs (AMD EPYC, Intel Xeon)."]}